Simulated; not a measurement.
{"formula": "V2WO6", "space_group": "P4_2/mnm", "property": "magnetic ordering temperature, exchange couplings and magnons", "method": {"name": "r²SCAN+U (U = 1 eV on V and 3 eV on W) fit to collinear orders' energies, with a classical Monte Carlo", "program": "The DFT code and UppASD 6.0.2", "known_error": "On oxides and fluorides with a U it was mostly too low, and came within a quarter of the measured ordering temperature for 7 of 9 in our first test but only 1 of 11 in a second, where it gave 0.1 to 2 times the measured one, and it was far too high for a ferromagnetic iodide."}, "notes": ["The couplings are from the energies of collinear orders, with the relaxed crystal held. 18 runs were made, in cells of up to 36 atoms. The k-meshes have 60 to 100 points.", "The magnons are from linear spin-wave theory without anisotropy.", "The Curie–Weiss temperature is much rougher than an ordering temperature, and can have the wrong sign where couplings compete.", "A coupling's neighbours are the number of such pairs that an atom of its first site has, on average.", "With the same couplings, quantum spins S would have mean-field and Curie–Weiss temperatures (S + 1)/S times as large as these classical ones.", "With a U the couplings and magnons may still be too strong. Classical spins order too low, which can hide that in the temperature.", "The values leave out spin–orbit coupling.", "The remaining notes are on the crystal's structure and ground state.", "In our tests on oxides, the gap in r²SCAN with a U missed measured ones by 0.5 eV on average, and was about as often too wide as too narrow.", "r²SCAN+U can choose the wrong magnetic order, or give one to a crystal that really has none."], "caution": "The crystal's structure or ground state is in some doubt; see the notes after the results.", "structure": {"cell": {"a": 4.627, "c": 8.962}, "sites": [["V", "4e", 0, 0, 0.3346], ["W", "2a", 0, 0, 0], ["O", "4f", 0.2924, 0.2924, 0], ["O", "8j", 0.3025, 0.3025, 0.3408]], "relaxed_in": "r²SCAN+U (U = 1 eV on V and 3 eV on W)", "starting_structure": "a measured one from the Crystallography Open Database"}, "values": {"neel_temperature_K": 143, "mean_field_temperature_K": 233, "curie_weiss_temperature_K": 46, "model_keeps_the_order": true, "magnon_bandwidth_meV": 87, "fastest_magnon_speed_km_per_s": 13, "slowest_magnon_speed_km_per_s": 9.8, "mean_spins_with_what_they_induce_μB": {"V": 2.0}, "chief_couplings": [{"pair": "V–V", "distance_Å": 2.97, "neighbours": 1, "spins": "opposed", "J_meV": -27.7}, {"pair": "V–V", "distance_Å": 3.61, "neighbours": 4, "spins": "parallel", "J_meV": 8.4}, {"pair": "V–V", "distance_Å": 4.63, "neighbours": 4, "spins": "parallel", "J_meV": 0.8}, {"pair": "V–V", "distance_Å": 5.5, "neighbours": 4, "spins": "opposed", "J_meV": 0.9}, {"pair": "V–V", "distance_Å": 5.55, "neighbours": 4, "spins": "opposed", "J_meV": 0.6}, {"pair": "V–V", "distance_Å": 5.55, "neighbours": 4, "spins": "opposed", "J_meV": -0.1}, {"pair": "V–V", "distance_Å": 6.0, "neighbours": 1, "spins": "opposed", "J_meV": -1.3}, {"pair": "V–V", "distance_Å": 6.54, "neighbours": 2, "spins": "parallel", "J_meV": -0.27}, {"pair": "V–V", "distance_Å": 7.18, "neighbours": 2, "spins": "opposed", "J_meV": -0.5}]}, "measured": ["Measured: Néel temperature 117 K (trirutile)."], "ground_state": {"method": "r²SCAN+U", "program": "dft", "energy_above_hull_meV_per_atom": 0, "magnetic_order": "antiferromagnetic"}, "notes_on_the_results": {"notes": ["They are fitted to E = −Σ J e·e over pairs of unit vectors, so a positive J favours parallel spins. There are 9 couplings, out to 7.2 Å, which take in those of longer bonds. The fit has no separate term for one bond within that reach. The fit misses the energies by 0.09 meV per spin, where those energies span 60 meV per spin.", "All of one atom's couplings add up to: V +60.3 meV. In such a sum each counts as positive where it favours this order. In the model, parallel spins lie 24 meV per spin above this order, with the structure held.", "In the model this order is stable against every small turn, so no spiral, canting or other order lies lower.", "The remaining notes are on the crystal's structure and ground state.", "One compound that might be among its lowest competing phases, W₂₅O₇₃ (from the Materials Project, space group P2/c, with 196 atoms in its primitive cell), went uncalculated, so the energy above the hull may be too low."]}, "run_times": {"this_property": ["r²SCAN+U single point, 4 runs (18 atoms, 100 k-points, spin-polarised): 16 to 37 s each on 4 vCPUs (AMD EPYC), summing to 1.7 min.", "r²SCAN+U single point, 14 runs (36 atoms, spin-polarised): from 16 s (75 k-points) to 38 s (60 k-points) on 16 vCPUs (AMD EPYC), summing to 6.3 min.", "UppASD, classical Heisenberg Monte Carlo temperature scan with the model's ground state and spin waves (4 spins and 52 couplings per cell, supercells of some thousands of spins): 45 s on 16 vCPUs (AMD EPYC).", "Together these used 2.0 vCPU-hours."]}}